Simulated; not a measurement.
{"formula": "Sr2Ga7Al", "space_group": "P-4m2", "property": "orbital make-up of the electronic states", "method": {"name": "r²SCAN, with Löwdin's projections of the states", "program": "our DFT code", "known_error": "In our tests on 61 crystals, our DFT code and VASP agreed within 0.05 eV on a centre and 1 point on a share nine times in ten, but another choice of orbitals often changes a share by 10 to 60% of itself, and typically moves a centre by 0.1 eV, or by 0.3 for an early metal's d and 0.7 for a metal's p."}, "notes": ["Our DFT code projects the states on free atoms' orbitals, made orthogonal by Löwdin's method, and our own script averages over energy, so counts and shares are approximate.", "A shell's centre is the mean energy of the middle 80% of its filled states, over all its element's atoms, and its marks are the means around their 10% and 90% points. Its count includes its share of the bonds, so a formally empty shell has one too.", "Energies are from the Fermi level, and states are counted down to −17 eV. A shell may have gaps between its marks, so its centre is a mean and needn't be a level. Weight in a distant band can pull a mark far out, and the centre too.", "Densities of states are of both spins, and are converged to about 5%, except beside narrow peaks and in dips. Those at the Fermi level are averaged over about 0.1 eV, so beside a steep edge they take in its tail.", "The rest of the states lies in shells that aren't named, such as most elements' outer s, or in no orbital, as between the atoms. Most metals' empty p shells aren't projected on, so their neighbours' counts and shares take in part of that weight.", "The empty d shell of Sr is projected on for the shares, and not for the counts.", "The d shell of Sr is wide enough to take in part of the neighbours' states, so its weight at the Fermi level can be too high."], "values": {"filled_shells": {"Ga 4s": {"electrons_per_atom": 1.1, "centre_eV": -6.77, "lower_mark_eV": -10.0, "upper_mark_eV": -2.5}, "Ga 4p": {"electrons_per_atom": 2.3, "centre_eV": -3.44, "lower_mark_eV": -8.1, "upper_mark_eV": -0.9}, "Al 3p": {"electrons_per_atom": 2.0, "centre_eV": -3.77, "lower_mark_eV": -8.7, "upper_mark_eV": -0.9}}, "states_at_the_fermi_level_per_eV_per_atom": 0.18, "mean_states_per_eV_per_atom_in_ranges_from_the_fermi_level": {"−1.5 to 0 eV": 0.3, "−0.3 to 0 eV": 0.2, "0 to 0.3 eV": 0.19, "0 to 1.5 eV": 0.35}, "shares_at_the_fermi_level_percent": {"Ga 4p": 58, "Sr 4d": 15, "Ga 4s": 13, "Al 3p": 7, "the rest": 7}, "states_at_the_fermi_level_per_eV_per_atom_of_its_element": {"Sr 4d": 0.13, "Ga 4s": 0.034, "Ga 4p": 0.15, "Al 3p": 0.13}}, "structure": {"cell": {"a": 4.413, "c": 10.764}, "sites": [["Sr", "2g", 0, 0.5, 0.2467], ["Ga", "1a", 0, 0, 0], ["Ga", "1b", 0.5, 0.5, 0], ["Ga", "1c", 0.5, 0.5, 0.5], ["Ga", "2g", 0, 0.5, 0.634], ["Ga", "2g", 0, 0.5, 0.8684], ["Al", "1d", 0, 0, 0.5]], "relaxed_in": "r²SCAN", "starting_structure": "a calculated one from the Alexandria database"}, "ground_state": {"method": "r²SCAN", "program": "our DFT code", "energy_above_hull_meV_per_atom": 4, "magnetic_order": "none"}, "notes_on_the_results": {"notes": ["Within 1.5 eV of the Fermi level the density of states, per eV and atom and averaged over about 0.1 eV, is highest (0.53) at +0.95 eV. Within 1.5 eV of the Fermi level it is lowest (0.18) at −0.05 eV."]}, "run_times": {"this_property": ["Our DFT code, r²SCAN single point with density of states, 2 runs (10 atoms, 256 k-points, 1,350-point k-mesh for the density of states): 29 to 31 s each on 16 vCPUs (AMD EPYC).", "Of these, the runs added for the analysis of the shells (methods run: r²SCAN) used 7.7 vCPU-minutes.", "Of these, the runs added for the analysis of the Fermi level (methods run: r²SCAN) used 8.3 vCPU-minutes.", "A calculation may also rest on runs that weren't added for it."]}}